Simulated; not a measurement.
{"formula": "La5Pt2O12", "space_group": "C2/m", "property": "Bader charges", "method": {"name": "r²SCAN, with Bader's analysis of the density", "program": "our DFT code", "known_error": "In our tests on over 100 crystals, our DFT code's and VASP's mean charges of an element differed by 0.01 e in the median, and by about 0.3 e at most, in perchlorates, where our DFT code's match a calculation with all the electrons."}, "notes": ["Sites are numbered by element in the order of the structure's list, and are given only where an element's atoms differ by 0.05 e or more.", "A Bader charge is not an oxidation state: in a salt it's usually smaller, and in an alloy it also counts how the atoms share the space.", "Our own script averages the atoms' charges, and gives any maximum of the density on a bond between two like atoms of a non-metal or metalloid to those atoms.", "Electrons between the atoms, as in an electride, count as an atom's unless the density has a maximum there.", "The values leave out spin–orbit coupling.", "The remaining notes are on the crystal's structure and ground state.", "Without a U, r²SCAN can turn an insulating oxide or halide with moments into a metal.", "r²SCAN can give a metal moments that are too large, or that the real one lacks, and can choose the wrong order."], "caution": "The crystal's structure or ground state is in some doubt; see the notes after the results.", "values": {"mean_charges_e": {"La": 2.16, "Pt": 1.69, "O": -1.18}, "charges_of_unlike_sites_e": {"La1": 2.19, "La2": 2.13, "La3": 2.17, "O1": -0.95, "O2": -1.02, "O3": -1.39, "O4": -1.17}, "mean_basin_volumes_Å3": {"La": 19.0, "Pt": 12.4, "O": 14.5}}, "structure": {"cell": {"a": 13.006, "b": 6.159, "c": 7.675, "beta": 107.09}, "sites": [["La", "2a", 0, 0, 0], ["La", "4i", 0.3049, 0, 0.1425], ["La", "4i", 0.3043, 0, 0.6627], ["Pt", "4h", 0, 0.2467, 0.5], ["O", "4i", 0.0001, 0, 0.3329], ["O", "4i", 0.4992, 0, 0.6687], ["O", "8j", 0.153, 0.2472, 0.0763], ["O", "8j", 0.1606, 0.2602, 0.5805]], "relaxed_in": "r²SCAN", "starting_structure": "a calculated one from the Alexandria database"}, "ground_state": {"method": "r²SCAN", "program": "our DFT code", "energy_above_hull_meV_per_atom": 0, "magnetic_order": "ferromagnetic", "kind_of_order_is_decided_in_this_method": false}, "notes_on_the_results": {"notes": ["The remaining notes are on the crystal's structure and ground state.", "The magnetic order is undecided, since the lowest states are too close to rank with confidence.", "Spin–orbit coupling takes the ground state's density of states at the Fermi level from 0.30 to 0.42 per eV per atom."]}, "run_times": {"this_property": ["Our DFT code, r²SCAN single point with Bader charges (19 atoms, 324 k-points, spin-polarised): 1.8 min on 16 vCPUs (AMD EPYC)."]}}